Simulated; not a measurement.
{"formula": "Hf3PdAu2Al3", "space_group": "P-62m", "property": "Mössbauer parameters", "of": {"nucleus": "197Au"}, "method": {"name": "r²SCAN", "program": "dft", "known_error": "Those of linear gold(I) were 11 to 38% too small, and those of square-planar gold(III) up to 1.9 mm/s off, most of all where the measured one is near zero."}, "notes": ["Spin–orbit coupling is left out, which can move the gradients at and beside Hf and Au. In our tests it moved some heavy elements' by next to nothing, and Bi's in Bi₂Se₃ by over half.", "The line was fitted to shifts from −1.47 to +2.45 mm/s, so one outside that range may be further off."], "structure": {"cell": {"a": 6.716, "c": 4.107}, "sites": [["Hf", "3f", 0.4178, 0, 0], ["Pd", "1a", 0, 0, 0], ["Au", "2d", "1/3", "2/3", 0.5], ["Al", "3g", 0.7575, 0, 0.5]], "relaxed_in": "r²SCAN", "starting_structure": "a calculated one from the Open Quantum Materials Database"}, "values": {"sites": {"Au": {"isomer_shift_mm_per_s": null, "quadrupole_splitting_mm_per_s": -2.01, "Vzz_1e21_V_per_m2": -18.9, "asymmetry": 0, "Vzz_axis": "along c"}}}, "ground_state": {"method": "r²SCAN", "program": "dft", "energy_above_hull_meV_per_atom": 0, "magnetic_order": "none"}, "notes_on_the_results": {"notes": ["The parameters are for atoms at rest. Velocities are for the γ ray of 77.3 keV. The splitting has the sign of eQVzz, for the ground level's tabulated quadrupole moment Q of +547 mb (Stone, IAEA, INDC(NDS)-0833, 2021).", "At Au the isomer shift comes out as +5.84 mm/s.", "By Löwdin's projections in the DFT code, Au's d orbitals hold 9.42 electrons, and dxy + dx²−y² − (dxz + dyz)/2 − dz² is +0.02, with z along the axis of Vzz. These counts move charge from anions to cations, so they compare only between sites with like neighbours, and to about 0.03 electron. A positive imbalance makes Vzz more positive, but uneven p orbitals, which aren't counted, often outweigh it.", "The isomer shift is against a source in Pt, from the density at the nucleus by a straight line that is fitted to the measured shifts of 12 sites. It misses those by nearly a fifth of their range, so the shift isn't given as a value."]}, "run_times": {"this_property": ["r²SCAN single point with electric field gradients (9 atoms, 2,880 k-points): 83 s on 4 vCPUs (Intel Xeon).", "r²SCAN single point with electric field gradients on a coarser k-mesh as a check (9 atoms, 1,600 k-points): 2.4 min on 4 vCPUs (Intel Xeon).", "r²SCAN single point (9 atoms, 768 k-points): 48 s on 4 vCPUs (AMD EPYC).", "Together these used 18 vCPU-minutes."]}}